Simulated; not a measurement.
{"formula": "RhZr3S6", "space_group": "R-3", "property": "Bader charges", "method": {"name": "r²SCAN, with Bader's analysis of the density", "program": "our DFT code", "known_error": "In our tests on over 100 crystals, our DFT code's and VASP's mean charges of an element differed by 0.01 e in the median, and by about 0.3 e at most, in perchlorates, where our DFT code's match a calculation with all the electrons."}, "notes": ["A Bader charge is not an oxidation state: in a salt it's usually smaller, and in an alloy it also counts how the atoms share the space.", "Our own script averages the atoms' charges, and gives any maximum of the density on a bond between two like atoms of a non-metal or metalloid to those atoms.", "Electrons between the atoms, as in an electride, count as an atom's unless the density has a maximum there.", "The remaining notes are on the crystal's structure and ground state.", "r²SCAN can give a metal moments that are too large, or that the real one lacks, and can choose the wrong order."], "caution": "The crystal's structure or ground state is in some doubt; see the notes after the results.", "structure": {"cell": {"a": 6.255, "c": 17.584}, "sites": [["Rh", "3a", 0, 0, 0], ["Zr", "3b", 0, 0, 0.5], ["Zr", "6c", 0, 0, 0.1737], ["S", "18f", 0.0053, 0.3269, 0.0805]], "relaxed_in": "r²SCAN", "starting_structure": "a calculated one from the Alexandria database"}, "values": {"mean_charges_e": {"Rh": 0.44, "Zr": 2.03, "S": -1.09}, "mean_basin_volumes_Å3": {"Rh": 15.2, "Zr": 12.7, "S": 24.2}}, "ground_state": {"method": "r²SCAN", "program": "our DFT code", "energy_above_hull_meV_per_atom": 40, "magnetic_order": "antiferromagnetic"}, "notes_on_the_results": {"notes": ["The remaining notes are on the crystal's structure and ground state.", "The ground state leaves out spin–orbit coupling, which is strong on Rh, and can change or remove the moments, and with them the order and any gap."]}, "run_times": {"this_property": ["Our DFT code, r²SCAN single point with Bader charges (20 atoms, 256 k-points, spin-polarised): 37 s on 16 vCPUs (AMD EPYC)."]}}